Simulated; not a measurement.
{"formula": "CoPt6Ga", "space_group": "P4/mmm", "property": "orbital make-up of the electronic states", "method": {"name": "r²SCAN, with Löwdin's projections of the states", "program": "our DFT code", "known_error": "In our tests on 61 crystals, our DFT code and VASP agreed within 0.05 eV on a centre and 1 point on a share nine times in ten, but another choice of orbitals often changes a share by 10 to 60% of itself, and typically moves a centre by 0.1 eV, or by 0.3 for an early metal's d and 0.7 for a metal's p."}, "notes": ["Our DFT code projects the states on free atoms' orbitals, made orthogonal by Löwdin's method, and our own script averages over energy, so counts and shares are approximate.", "A shell's centre is the mean energy of the middle 80% of its filled states, over all its element's atoms, and its marks are the means around their 10% and 90% points. Its count includes its share of the bonds, so a formally empty shell has one too.", "Energies are from the Fermi level, and states are counted down to −12 eV, or −17 for Ga 4s and Ga 4p. A shell may have gaps between its marks, so its centre is a mean and needn't be a level. Weight in a distant band can pull a mark far out, and the centre too.", "Densities of states are of both spins, and are converged to about 5%, except beside narrow peaks and in dips. Those at the Fermi level are averaged over about 0.1 eV, so beside a steep edge they take in its tail.", "The rest of the states lies in shells that aren't named, such as most elements' outer s, or in no orbital, as between the atoms. Most metals' empty p shells aren't projected on, so their neighbours' counts and shares take in part of that weight.", "These states are calculated without spin–orbit coupling, which would split Pt 5d.", "The remaining notes are on the crystal's structure and ground state.", "r²SCAN puts the magnetic metals Cr, Fe and Co too low in energy beside many of their compounds, so one that has been made can seem unstable, most of all where that element is among its competing phases.", "r²SCAN can give a metal moments that are too large, or that the real one lacks, and can choose the wrong order."], "values": {"filled_shells": {"Co 3d": {"electrons_per_atom": 7.5, "centre_eV": -3.1, "lower_mark_eV": -5.4, "upper_mark_eV": -0.8}, "Pt 5d": {"electrons_per_atom": 8.9, "centre_eV": -3.56, "lower_mark_eV": -6.1, "upper_mark_eV": -1.1}, "Ga 4s": {"electrons_per_atom": 1.3, "centre_eV": -7.05, "lower_mark_eV": -9.9, "upper_mark_eV": -0.8}, "Ga 4p": {"electrons_per_atom": 2.2, "centre_eV": -5.03, "lower_mark_eV": -8.0, "upper_mark_eV": -1.7}}, "states_at_the_fermi_level_per_eV_per_atom": 0.76, "mean_states_per_eV_per_atom_in_ranges_from_the_fermi_level": {"−1.5 to 0 eV": 0.98, "−0.3 to 0 eV": 0.78, "0 to 0.3 eV": 0.71, "0 to 1.5 eV": 0.54}, "shares_at_the_fermi_level_percent": {"Pt 5d": 83, "Co 3d": 8, "Ga 4p": 2, "Ga 4s": 1, "the rest": 7}, "states_at_the_fermi_level_per_eV_per_atom_of_its_element": {"Co 3d": 0.48, "Pt 5d": 0.84, "Ga 4s": 0.066, "Ga 4p": 0.1}}, "structure": {"cell": {"a": 3.886, "c": 7.807}, "sites": [["Co", "1a", 0, 0, 0], ["Pt", "1c", 0.5, 0.5, 0], ["Pt", "1d", 0.5, 0.5, 0.5], ["Pt", "4i", 0, 0.5, 0.2468], ["Ga", "1b", 0, 0, 0.5]], "relaxed_in": "r²SCAN", "starting_structure": "a calculated one from the Alexandria database"}, "ground_state": {"method": "r²SCAN", "program": "our DFT code", "energy_above_hull_meV_per_atom": 23, "magnetic_order": "antiferromagnetic"}, "notes_on_the_results": {"notes": ["Within 1.5 eV of the Fermi level the density of states, per eV and atom and averaged over about 0.1 eV, is highest (1.53) at −1.45 eV. Within 1.5 eV of the Fermi level it is lowest (0.13) at the upper end of that range."]}, "run_times": {"this_property": ["Our DFT code, r²SCAN single point with density of states (16 atoms, 7×7×7 k-mesh, 13×13×13 k-mesh for the density of states, spin-polarised): 1.7 min on 16 vCPUs (AMD EPYC)."]}}